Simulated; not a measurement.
{"formula": "Ti3CoPt", "space_group": "P2_1/m", "property": "orbital make-up of the electronic states", "method": {"name": "r²SCAN, with Löwdin's projections of the states", "program": "our DFT code", "known_error": "In our tests on 61 crystals, our DFT code and VASP agreed within 0.05 eV on a centre and 1 point on a share nine times in ten, but another choice of orbitals often changes a share by 10 to 60% of itself, and typically moves a centre by 0.1 eV, or by 0.3 for an early metal's d and 0.7 for a metal's p."}, "notes": ["Our DFT code projects the states on free atoms' orbitals, made orthogonal by Löwdin's method, and our own script averages over energy, so counts and shares are approximate.", "A shell's centre is the mean energy of the middle 80% of its filled states, over all its element's atoms, and its marks are the means around their 10% and 90% points. Its count includes its share of the bonds, so a formally empty shell has one too.", "Energies are from the Fermi level, and states are counted down to −12 eV, or −17 for Ti 3d. A shell may have gaps between its marks, so its centre is a mean and needn't be a level. Weight in a distant band can pull a mark far out, and the centre too.", "Densities of states are of both spins, and are converged to about 5%, except beside narrow peaks and in dips. Those at the Fermi level are averaged over about 0.1 eV, so beside a steep edge they take in its tail.", "The rest of the states lies in shells that aren't named, such as most elements' outer s, or in no orbital, as between the atoms. Most metals' empty p shells aren't projected on, so their neighbours' counts and shares take in part of that weight.", "These states are calculated without spin–orbit coupling, which would split Pt 5d.", "The remaining notes are on the crystal's structure and ground state.", "r²SCAN puts the magnetic metals Cr, Fe and Co too low in energy beside many of their compounds, so one that has been made can seem unstable, most of all where that element is among its competing phases.", "r²SCAN can give a metal moments that are too large, or that the real one lacks, and can choose the wrong order."], "caution": "The crystal's structure or ground state is in some doubt; see the notes after the results.", "structure": {"cell": {"a": 5.176, "b": 4.339, "c": 7.146, "beta": 110.51}, "sites": [["Ti", "2e", 0.0233, 0.25, 0.2348], ["Ti", "2e", 0.325, 0.25, 0.9623], ["Ti", "2e", 0.6198, 0.25, 0.4115], ["Co", "2e", 0.1296, 0.25, 0.6007], ["Pt", "2e", 0.7083, 0.25, 0.7967]], "relaxed_in": "r²SCAN", "starting_structure": "a calculated one from the Alexandria database"}, "values": {"filled_shells": {"Ti 3d": {"electrons_per_atom": 2.9, "centre_eV": -1.85, "lower_mark_eV": -4.6, "upper_mark_eV": -0.3}, "Co 3d": {"electrons_per_atom": 7.8, "centre_eV": -2.2, "lower_mark_eV": -3.6, "upper_mark_eV": -1.0}, "Pt 5d": {"electrons_per_atom": 8.8, "centre_eV": -4.31, "lower_mark_eV": -5.0, "upper_mark_eV": -2.5}}, "states_at_the_fermi_level_per_eV_per_atom": 0.66, "mean_states_per_eV_per_atom_in_ranges_from_the_fermi_level": {"−1.5 to 0 eV": 1.02, "−0.3 to 0 eV": 0.83, "0 to 0.3 eV": 0.79, "0 to 1.5 eV": 1.14}, "shares_at_the_fermi_level_percent": {"Ti 3d": 67, "Co 3d": 12, "Pt 5d": 5, "the rest": 16}, "states_at_the_fermi_level_per_eV_per_atom_of_its_element": {"Ti 3d": 0.73, "Co 3d": 0.4, "Pt 5d": 0.16}}, "ground_state": {"method": "r²SCAN", "program": "our DFT code", "energy_above_hull_meV_per_atom": 122, "magnetic_order": "antiferromagnetic", "kind_of_order_is_decided_in_this_method": false}, "notes_on_the_results": {"notes": ["Within 1.5 eV of the Fermi level the density of states, per eV and atom and averaged over about 0.1 eV, is highest (1.36) at +1.20 eV. Within 1.5 eV of the Fermi level it is lowest (0.66) at the Fermi level.", "The remaining notes are on the crystal's structure and ground state.", "The magnetic order is undecided, since the lowest states are too close to rank with confidence."]}, "run_times": {"this_property": ["Our DFT code, r²SCAN single point with density of states (20 atoms, 168 k-points, 975-point k-mesh for the density of states, spin-polarised): 2.4 min on 16 vCPUs (AMD EPYC)."]}}